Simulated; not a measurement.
{"formula": "CeFeSi2", "space_group": "P-1", "property": "magnetic ground state among collinear orders", "method": {"name": "r²SCAN", "program": "dft", "known_error": "On compounds of Ce, Yb and the actinides in our tests, it told rightly whether a magnet has a net moment or is an antiferromagnet in 29 of 41, and gave moments to 30 of 43 that have no magnetic order."}, "notes": ["The moments are spins alone, and a site's is that within a sphere whose radius is about 0.4 of its atom's shortest bond.", "r²SCAN leaves the 4f electron of trivalent Ce at the Fermi level, which can make an insulator a metal. A partly filled 4f shell has several states in r²SCAN, and a calculation can end in one that is up to 0.1 eV per atom above the lowest.", "r²SCAN can give a metal moments that are too large, or that the real one lacks, and can choose the wrong order.", "The moment on Ce is the spin alone, without the orbital moment, which opposes the spin and is usually larger."], "caution": "Some of these results are doubtful; see the notes after them.", "structure": {"cell": {"a": 4.044, "b": 4.317, "c": 8.089, "alpha": 75.62, "beta": 89.85, "gamma": 89.85}, "sites": [["Ce", "2i", 0.2484, 0.3876, 0.2079], ["Fe", "2i", 0.2504, 0.1132, 0.6118], ["Si", "2i", 0.2501, 0.0484, 0.9063], ["Si", "2i", 0.2496, 0.6744, 0.5029]], "relaxed_in": "r²SCAN", "starting_structure": "a calculated one from the Materials Project"}, "values": {"magnetic_order": "antiferromagnetic", "kind_of_order_is_decided_in_this_method": true, "net_moment_μB_per_formula_unit": 0.0, "site_moments_μB": {"Ce": [0.55, -0.55], "Fe": [1.34, -1.34]}}, "ground_state": {"method": "r²SCAN", "program": "dft", "energy_above_hull_meV_per_atom": 0}, "notes_on_the_results": {"notes": ["By their coarse meshes of k-points, the list's energies can be several meV off.", "The crystal's structure is within 0.1 Å of space group P2_1/m.", "The crystal's relaxation began in space group Cmcm with 8 atoms in the primitive cell, and didn't keep that symmetry.", "Fe spins are opposed in half of the Fe–Fe pairs at 3.03 Å and in half at 3.94 Å. Ce spins are opposed in half of the Ce–Ce pairs at 3.84 Å and in all at 4.04 Å.", "This is the lowest state found from 31 collinear starts. The list's distances and energies, per Ce or Fe atom, are from rougher runs with fewer k-points, on one structure from earlier in the search, far from the final one. With the two compared states relaxed and with the full k-points, this state lies 170 meV per Ce or Fe atom below parallel spins. The order that is lowest in the list ends 151 meV per Ce or Fe atom above this one. The list leaves out further states, from +7.9 up.", "This order ends lower than in the list, after a relaxation that shifts atoms by up to 0.35 Å."]}}